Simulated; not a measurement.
{"formula": "PdO", "space_group": "P4_2/mmc", "property": "band gap", "method": {"name": "HSE06, without phonons or spin–orbit coupling, but for the values that name the coupling", "program": "dft", "known_error": "We have no test on such crystals, and in our tests on nine compounds of Pd, Pt or Ir without moments, none an oxide, fluoride or chloride, HSE06 missed the measured gap by 0.3 eV on average, either way."}, "notes": ["The change that spin–orbit coupling makes to the gap is from HSE06 made self-consistent with it."], "caution": "The crystal's structure or ground state is in some doubt; see the notes after the results.", "structure": {"cell": {"a": 3.054, "c": 5.365}, "sites": [["Pd", "2c", 0, 0.5, 0], ["O", "2e", 0, 0, 0.25]], "relaxed_in": "r²SCAN", "starting_structure": "a measured one from the Crystallography Open Database"}, "values": {"band_gap_eV": 0.9, "gap_type": "direct", "valence_top_at": "M", "conduction_bottom_at": "M", "least_direct_gap_eV": 0.9, "band_gap_with_spin_orbit_eV": 0.84, "least_direct_gap_with_spin_orbit_eV": 0.84}, "measured": ["Measured: band gap 1.0 eV.", "Measured: band gap 0.8 eV.", "Measured: optical gap 0.6 eV (298 K, diffuse reflectance)."], "ground_state": {"method": "r²SCAN", "program": "dft", "energy_above_hull_meV_per_atom": 0, "band_gap_eV": 0.0, "magnetic_order": "none"}, "notes_on_the_results": {"notes": ["The structure was relaxed as a metal's, since r²SCAN leaves it no gap.", "The remaining notes are on the crystal's structure and ground state.", "The ground state's bands, in r²SCAN, touch or overlap only slightly, and that functional can close a real gap."]}, "run_times": {"this_property": ["HSE06 single point with band energies, 2 runs (4 atoms, 405 k-points): 31 s (bands at 5 k-points) and 42 s (bands at 8 k-points) on 16 vCPUs (AMD EPYC).", "HSE06 single point (4 atoms, 405 k-points): 18 s on 16 vCPUs (AMD EPYC).", "r²SCAN+SOC single point with band energies (4 atoms, 512 k-points, with a search for the band edges): 57 s on 4 vCPUs (Intel Xeon).", "HSE06+SOC single point with band energies, 2 runs (4 atoms, 405 k-points): 81 s (bands at 2 k-points) and 2.3 min (bands at 5 k-points) on 16 vCPUs (Intel Xeon).", "Together these used 86 vCPU-minutes."]}}